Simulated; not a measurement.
{"formula": "Rb2ScPu3O12", "space_group": "C2", "property": "relaxed structure and formation energy", "method": {"name": "r²SCAN", "program": "dft", "known_error": "On compounds of Pa to Cm in our tests, with or without rVV10, it missed over 50 measured formation enthalpies by 0.07 to 0.08 eV per atom and 147 volumes by 2.2% on average."}, "notes": ["A learned potential took the relaxation's first steps, and DFT finished it. No distortion of lower symmetry was looked for, except any that an order of spins or orbitals brings, so the crystal may be unstable against one.", "The values with spin–orbit coupling rest on a further run, with no atom moved and the spins started along c. All the others leave it out. With Pa to Cm we haven't tested the coupling's effect on the formation energy against measurement, and it can differ much between functionals and between programs.", "The hull is built from a list of measured and predicted phases of these elements, in the same method. Most of those were relaxed by a learned potential and then loosely by DFT, which in a few left the potential's cell as it was.", "In our tests the cohesive energies of 22 transition metals missed by 0.4 eV per atom on average, and a compound carries its elements' errors in proportion.", "In our tests the cohesive energies of Th to Cm missed by up to 1 eV per atom.", "The density takes Pu's mass number as 244.", "A label such as Pu1 counts that element's sites, in the structure's order.", "The formation energy is relative to bcc Rb, hcp Sc (ferromagnetic in r²SCAN, unlike the real metal; the moments lower that metal by about 40 meV per Sc atom), distorted δ-Pu (not its usual form, antiferromagnetic in r²SCAN, unlike the real metal) and O₂ molecules.", "Our list of phases has no other structure of this formula, so none was compared.", "A partly filled 5f shell has several states in r²SCAN, and a calculation can end in one that is up to 0.1 eV per atom above the lowest, with another gap and another ranking of the magnetic orders. An order of the 5f electrons can distort a crystal far more here than it really does: in our tests it strained a cubic one by 3.5%.", "The moments on plutonium are the spins alone, without the orbital moment, which opposes the spin and is usually as large or larger. The real moments on plutonium, and their order, may be quite different, or they may vanish.", "Plutonium has no stable isotope, so this crystal is radioactive.", "With spin–orbit coupling a gap in r²SCAN is usually too narrow, so it needn't be nearer the real one than the gap without.", "r²SCAN can choose the wrong magnetic order, or give one to a crystal that really has none."], "caution": "Some of these results are doubtful; see the notes after them.", "values": {"formation_energy_eV_per_atom": -2.663, "energy_above_hull_meV_per_atom": 78, "cohesive_energy_eV_per_atom": 5.4, "band_gap_eV": 0.87, "gap_is_direct": false, "least_direct_gap_eV": 0.89, "density_g_per_cm3": 5.92, "volume_Å3_per_atom": 17.78, "magnetic_order": "ferromagnetic", "kind_of_order_is_decided_in_this_method": false, "net_moment_μB_per_formula_unit": 5.0, "formation_energy_with_spin_orbit_eV_per_atom": -2.752, "band_gap_with_spin_orbit_eV": 0.67, "dimensions_of_bonding": 3, "is_polar": true, "nearest_neighbours_Å": {"Pu–O": 1.88, "Sc–O": 2.06, "Rb–O": 2.99}, "neighbours": {"Rb": "14 O at 2.99 to 3.92 Å [1 more O at 4.04 Å]", "Sc": "6 O (2 at 2.06, 2 at 2.09 and 2 at 2.11 Å) [ScO₆ octahedron, angles 86 to 94°]", "Pu1": "6 O (2 at 1.95, 2 at 2.01 and 2 at 2.02 Å) [PuO₆ octahedron]", "Pu2": "6 O at 1.88 to 2.20 Å [PuO₆ octahedron, uneven bonds, angles 87 to 93°]", "O1": "1 Pu at 1.95 Å, 1 Sc at 2.06 Å and 2 Rb at 3.18 and 3.52 Å", "O2": "2 Pu at 2.02 and 2.20 Å (138° apart) and 3 Rb (1 at 2.99, 1 at 3.75 and 1 at 3.77 Å)", "O3": "2 Pu at 2.01 and 2.20 Å (139° apart) and 2 Rb at 3.29 and 3.76 Å", "O4": "1 Pu at 1.89 Å, 1 Sc at 2.11 Å and 1 Rb at 3.07 Å", "O5": "1 Pu at 1.88 Å, 1 Sc at 2.09 Å and 1 Rb at 3.64 Å", "O6": "2 Pu at 2.10 Å (138° apart) and 1 Rb at 3.59 Å"}, "shortest_distances_of_other_pairs_Å": {"Sc–Pu": 3.72, "Pu–Pu": 3.93}, "lowest_mixture_of_other_formulas": [{"formula": "RbPuO4", "space_group": "P2_1/c", "share_of_atoms": 0.667, "formation_energy_eV_per_atom": -2.411, "structure_is_by_analogy": true}, {"formula": "PuO2", "space_group": "Fm-3m", "share_of_atoms": 0.167, "formation_energy_eV_per_atom": -3.581, "structure_is_from": "the Materials Project"}, {"formula": "Sc2O3", "space_group": "Ia-3", "share_of_atoms": 0.139, "formation_energy_eV_per_atom": -3.857, "structure_is_from": "the Materials Project"}, {"formula": "O2", "space_group": "C2/m", "share_of_atoms": 0.028, "formation_energy_eV_per_atom": -0.028, "structure_is_from": "the Materials Project"}], "energy_above_that_mixture_meV_per_atom": 78}, "structure": {"cell": {"a": 12.705, "b": 7.856, "c": 7.562, "beta": 122}, "sites": [["Rb", "4c", 0.1481, 0, 0.3966], ["Sc", "2a", 0, 0.5603, 0], ["Pu", "2b", 0, 0.5642, 0.5], ["Pu", "4c", 0.2495, 0.312, 0.9995], ["O", "4c", 0.062, 0.5679, 0.3124], ["O", "4c", 0.1234, 0.7484, 0.6698], ["O", "4c", 0.1266, 0.3845, 0.6711], ["O", "4c", 0.1309, 0.7545, 0.0662], ["O", "4c", 0.1321, 0.3707, 0.0686], ["O", "4c", 0.1809, 0.0616, 0.9305]], "relaxed_in": "r²SCAN", "before_relaxation": {"source": "a calculated one from the Alexandria database", "space_group": "R-3m", "cell": {"a": 7.889, "c": 18.113}, "sites": [["Rb", "6c", 0, 0, 0.3697], ["Sc", "3a", 0, 0, 0], ["Pu", "9d", 0.5, 0, 0.5], ["O", "18h", 0.1269, 0.8731, 0.1913], ["O", "18h", 0.1288, 0.8712, 0.9361]]}}, "notes_on_the_results": {"notes": ["The crystal's relaxation began in space group R-3m with 18 atoms in the primitive cell, and didn't keep that symmetry.", "Through its 6 O, Sc shares corners with 6 Pu. Through its 6 O, each Pu shares corners with 2 Sc and 4 Pu (Pu–O–Pu 138 to 139°). That count leaves out Rb.", "The magnetic order is undecided, since an order that lay near or below parallel spins in rougher runs has no final run on this structure.", "The band gap is indirect, from a point near k = (0.03, 0.43, −0.04) to Γ. Both edges of the gap belong to the majority spin. The least direct gap within one spin lies at a point near k = (0, 0.33, 0). r²SCAN puts the filled 5f levels of plutonium too high and the empty ones too low, so the real gap may be much wider than r²SCAN's, as it was by 1.5 to 2 eV in our tests of three dioxides. Here k is in the reciprocal axes of the conventional cell."]}, "run_times": {"relaxation_and_ground_state": ["The learned potential PET-OMat, first guess at the structure, which DFT may not use (18 atoms): 10 s on 4 vCPUs (AMD EPYC).", "r²SCAN single point, 3 runs (18 atoms): from 31 s (4×4×4 k-mesh, light settings) to 57 s (4×4×4 k-mesh, spin-polarised, light settings) on 4 vCPUs (Intel Xeon), summing to 2.2 min.", "r²SCAN single point, 20 runs (spin-polarised): from 14 s (18 atoms, 3×3×3 k-mesh) to 8.4 min (36 atoms, 32 k-points, light settings) on 16 vCPUs, summing to 61 min.", "r²SCAN relaxation, 5 runs (spin-polarised): from 1.7 min (18 atoms, 5×5×5 k-mesh, 8 steps) to 58 min (36 atoms, 36 k-points, 31 steps) on 16 vCPUs, summing to 70 min.", "r²SCAN relaxation (36 atoms, 36 k-points, spin-polarised, 9 steps): 23 min on 32 vCPUs (Intel Xeon).", "r²SCAN relaxation, with its SCF unconverged (36 atoms, 36 k-points, spin-polarised): 4.3 min on 16 vCPUs (AMD EPYC).", "r²SCAN single point with band energies, 3 runs (18 atoms, spin-polarised): from 64 s (48 k-points, bands at 18 k-points) to 1.9 min (5×5×5 k-mesh, bands at 30 k-points) on 16 vCPUs, summing to 4.7 min.", "r²SCAN+SOC single point with band energies, 2 runs (18 atoms, 48 k-points): 3.3 min (bands at 18 k-points) and 36 min (with a search for the band edges over many further k-points) on 16 vCPUs.", "Together these used 60 vCPU-hours."]}}